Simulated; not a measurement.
{"formula": "Pb2Sb2S5", "space_group": "Pnma", "property": "relaxed structure and formation energy", "method": {"name": "r²SCAN+rVV10", "program": "dft"}, "notes": ["A learned potential took the relaxation's first steps, and DFT finished it. No distortion of lower symmetry was looked for, except any that an order of spins or orbitals brings, so the crystal may be unstable against one.", "The values with spin–orbit coupling rest on a further run, with no atom moved. All the others leave it out. In our tests on four compounds of Pb, formation energies lay 0.12 eV per atom below measured enthalpies on average without the coupling, and 0.03 below with it.", "The hull is built from a list of measured and predicted phases of these elements, in the same method. Most of those were relaxed by a learned potential and then loosely by DFT, which in a few left the potential's cell as it was.", "Without spin–orbit coupling, which lowers free atoms of Tl, Pb, Bi and Po, the cohesive energy is too high.", "A label such as Pb1 counts that element's sites, in the structure's order.", "The formation energy is relative to fcc Pb, rhombohedral Sb and orthorhombic S₈.", "Our list of phases has no other structure of this formula, so none was compared.", "With spin–orbit coupling a gap in r²SCAN+rVV10 is usually too narrow, so it needn't be nearer the real one than the gap without."], "caution": "Some of these results are doubtful; see the notes after them.", "structure": {"cell": {"a": 19.929, "b": 3.984, "c": 11.377}, "sites": [["Pb", "4c", 0.0958, 0.25, -0.0055], ["Pb", "4c", 0.2082, 0.25, 0.327], ["Sb", "4c", 0.3687, 0.25, 0.1158], ["Sb", "4c", 0.4718, 0.25, 0.7939], ["S", "4c", 0.0778, 0.25, 0.4281], ["S", "4c", 0.1691, 0.25, 0.744], ["S", "4c", 0.2659, 0.25, 0.0039], ["S", "4c", 0.3686, 0.25, 0.6801], ["S", "4c", 0.4807, 0.25, 0.3639]], "relaxed_in": "r²SCAN+rVV10", "before_relaxation": {"source": "a calculated one from the Materials Project", "space_group": "Pnma", "cell": {"a": 20.459, "b": 4.007, "c": 11.378}, "sites": [["Pb", "4c", 0.0955, 0.25, 0.0012], ["Pb", "4c", 0.2069, 0.25, 0.3312], ["Sb", "4c", 0.3686, 0.25, 0.1212], ["Sb", "4c", 0.4732, 0.25, 0.7971], ["S", "4c", 0.0764, 0.25, 0.4319], ["S", "4c", 0.1688, 0.25, 0.7513], ["S", "4c", 0.2674, 0.25, 0.0078], ["S", "4c", 0.3703, 0.25, 0.6852], ["S", "4c", 0.4796, 0.25, 0.3616]]}}, "values": {"formation_energy_eV_per_atom": -0.481, "energy_above_hull_meV_per_atom": 8, "cohesive_energy_eV_per_atom": 3.5, "band_gap_eV": 1.22, "gap_is_direct": false, "least_direct_gap_eV": 1.31, "density_g_per_cm3": 6.02, "volume_Å3_per_atom": 25.09, "magnetic_order": "none", "formation_energy_with_spin_orbit_eV_per_atom": -0.422, "band_gap_with_spin_orbit_eV": 1.11, "least_direct_gap_with_spin_orbit_eV": 1.19, "dimensions_of_bonding": 3, "is_polar": false, "nearest_neighbours_Å": {"Sb–S": 2.41, "Pb–S": 2.8}, "neighbours": {"Pb1 and Pb2": "7 S at 2.80 to 3.39 Å [more S from 3.85 Å]", "Sb1": "5 S (1 at 2.41, 2 at 2.58 and 2 at 3.11 Å) [SbS₃ trigonal pyramid; 1 more S at 3.60 Å]", "Sb2": "5 S (1 at 2.43, 2 at 2.70 and 2 at 2.84 Å) [SbS₅ square pyramid]", "S1": "4 Sb (2 at 2.70 and 2 at 3.11 Å) and 1 Pb at 2.84 Å", "S2": "2 Sb at 2.58 Å (101° apart) and 3 Pb (1 at 3.20 and 2 at 3.29 Å)", "S3": "1 Sb at 2.41 Å and 3 Pb (2 at 2.88 and 1 at 3.39 Å)", "S4": "1 Sb at 2.43 Å and 4 Pb (2 at 2.99 and 2 at 3.02 Å)", "S5": "3 Pb (1 at 2.80 and 2 at 2.91 Å) and 2 Sb at 2.84 Å"}, "shortest_distances_of_other_pairs_Å": {"Sb–Sb": 3.89, "Pb–Pb": 3.98}, "lowest_mixture_of_other_formulas": [{"formula": "Pb5Sb4S11", "space_group": "P2_1/c", "share_of_atoms": 0.667, "formation_energy_eV_per_atom": -0.51, "structure_is_from": "the Materials Project"}, {"formula": "Pb5Sb8S17", "space_group": "C2/c", "share_of_atoms": 0.333, "formation_energy_eV_per_atom": -0.448, "structure_is_from": "the Materials Project"}], "energy_above_that_mixture_meV_per_atom": 8}, "measured": ["Measured on Pb2Sb2S5 (phase not stated): density 5.62 g/cm³.", "Measured on Pb2Sb2S5 (monoclinic): density 5.78 g/cm³.", "Measured on Pb2Sb2S5 (monoclinic): density 5.692 g/cm³ (calculated from lattice parameters, X-ray)."], "notes_on_the_results": {"notes": ["Through its 7 S, Pb1 shares edges with 7 Pb and 3 Sb, and corners with 2 Pb and 5 Sb. Through its 7 S, Pb2 shares faces with 2 Pb, edges with 3 Pb and 5 Sb, and corners with 2 Pb and 2 Sb. Through its 5 S, Sb1 shares edges with 3 Pb and 3 Sb, and corners with 5 Pb and 2 Sb (Sb–S–Sb 171°). Through its 5 S, Sb2 shares edges with 5 Pb and 3 Sb, and corners with 2 Pb and 2 Sb (Sb–S–Sb 171°).", "The relaxed crystal is itself among the listed phases, one from the Materials Project, and the Materials Project or the COD lists a sample in its space group.", "No moments survive from a start with parallel spins.", "The band gap is indirect, from a point near k = (0.26, 0, 0) to a point near k = (0, 0, 0.33). At their nearest, the two edges' k-points lie 0.20 Å⁻¹ apart. The least direct gap lies at a point near k = (0, 0, 0.17). Here k is in the reciprocal axes of the conventional cell.", "Its band edges weren't searched for again with spin–orbit coupling, so its gap with that may be too wide.", "Spin–orbit coupling narrows the gap in r²SCAN+rVV10 little, if at all. In our tests on such compounds of Pb, Bi or Po, that gap was typically 20 to 30% narrower than HSE06's, which may itself be too wide."], "on_the_method": {"known_error": "On compounds with a large volume per atom in our tests, it missed measured formation enthalpies by 0.06 eV per atom and volumes by 1.7% on average. Its competing phases and elements may have used any of our builds. Put on one zero, their energies agreed within 0.13 meV per atom in nine of ten, but about one magnetic run in fifty ended in another state."}}, "run_times": {"relaxation_and_ground_state": ["The learned potential PET-MAD, first guess at the structure, which DFT may not use (36 atoms): 14 s on 4 vCPUs (Intel Xeon).", "r²SCAN+rVV10 single point (36 atoms, 10 k-points, spin-polarised): 71 s on 4 vCPUs (Intel Xeon Platinum 8488C).", "r²SCAN+rVV10 relaxation (36 atoms, 10 k-points, 9 steps): 92 s on 4 vCPUs (Intel Xeon 6975P-C).", "r²SCAN+rVV10 relaxation (36 atoms, 40 k-points, 2 steps): 4 s on one H100 GPU.", "r²SCAN+rVV10 single point with band energies, 3 runs (36 atoms, 10 k-points): from 7 s (bands at 8 k-points) to 23 s (bands at 25 k-points) on 16 vCPUs (AMD EPYC), summing to 52 s.", "r²SCAN+rVV10 single point (36 atoms, 8 k-points): 19 s on 4 vCPUs (AMD EPYC).", "r²SCAN+rVV10+SOC single point with band energies (36 atoms, 8 k-points, bands at 13 k-points): 36 s on 16 vCPUs (AMD EPYC).", "Together these used 37 vCPU-minutes and 4 s of an H100."]}}